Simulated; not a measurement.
{"formula": "Mg5Rh6Zn", "space_group": "Immm", "property": "electric field gradients and quadrupole couplings", "method": {"name": "r²SCAN", "program": "dft", "known_error": "In our tests on 74 crystals, 83 quadrupole couplings of various elements lay typically 10% from the measured ones, and within 25% four times in five, though small ones can be far off."}, "notes": ["The gradients are for atoms at rest. Vzz is the tensor's principal value of largest size. A coupling is the size of eQVzz/h, for the isotope's tabulated quadrupole moment Q (Stone, IAEA, INDC(NDS)-0833, 2021). A site's number counts its element's sites in the structure's order."], "caution": "Some of these results are doubtful; see the notes after them.", "values": {"sites": {"Mg1": {"Vzz_1e21_V_per_m2": 0.09, "asymmetry": 0.83, "isotope": "25Mg", "quadrupole_coupling_size_MHz": 0.455, "highest_NQR_line_MHz": 0.124}, "Mg2": {"Vzz_1e21_V_per_m2": -0.04, "asymmetry": 0.06, "isotope": "25Mg", "quadrupole_coupling_size_MHz": 0.196, "highest_NQR_line_MHz": 0.059}, "Mg3": {"Vzz_1e21_V_per_m2": 0.03}, "Rh1": {"Vzz_1e21_V_per_m2": -0.99, "asymmetry": 0.33}, "Rh2": {"Vzz_1e21_V_per_m2": -0.73, "asymmetry": 0.23}, "Zn": {"Vzz_1e21_V_per_m2": -0.17, "asymmetry": 0.81, "Vzz_axis": "along c", "isotope": "67Zn", "quadrupole_coupling_size_MHz": 0.491, "highest_NQR_line_MHz": 0.134}}}, "structure": {"cell": {"a": 4.344, "b": 6.14, "c": 13.027}, "sites": [["Mg", "2a", 0, 0, 0], ["Mg", "4i", 0, 0, 0.3304], ["Mg", "4j", 0.5, 0, 0.1653], ["Rh", "4h", 0, 0.2397, 0.5], ["Rh", "8l", 0, 0.2549, 0.1638], ["Zn", "2d", 0.5, 0, 0.5]], "relaxed_in": "r²SCAN", "starting_structure": "a calculated one from the Alexandria database"}, "ground_state": {"method": "r²SCAN", "program": "dft", "energy_above_hull_meV_per_atom": 0, "magnetic_order": "none"}, "notes_on_the_results": {"notes": ["At Mg1, Mg2, Mg3, Rh1 and Rh2, a coarser mesh of k-points may change the gradient by up to a quarter, or by 0.04 × 10²¹ V/m² where it is small.", "At Mg3 the asymmetry comes out as 0.02, and 25Mg's coupling and highest NQR line as 0.121 and 0.036 MHz. Only Vzz is given as a value, and it shows only that the gradient is near zero, since in a metal so small a one may be mostly the k-mesh's noise.", "Where the asymmetry is near 1, Vzz's sign and axis say little."]}, "run_times": {"this_property": ["r²SCAN single point with electric field gradients, 2 runs (12 atoms): 9 s (540 k-points) and 18 s (1,125 k-points) on 16 vCPUs (AMD EPYC)."]}}